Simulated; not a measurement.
{"formula": "Na4AgF5", "space_group": "Immm", "property": "point defect", "of": {"defect": "Cl on F's site", "site": ["F", "2d", 0.5, 0, 0.5]}, "method": {"name": "HSE06 supercell at one k-point, with the atoms held where r²SCAN left them after a search in PBEsol, and corrected for its size", "program": "VASP 6.6.1, with our DFT code for the band gap and the permittivities, and pydefect 0.10.1 for the correction"}, "notes": ["An electron that might trap itself beside it wasn't sought.", "The remaining notes are on the crystal's structure and ground state.", "r²SCAN puts Cu's and Ag's filled d levels too high, so such a compound's gap is typically 1 to 2 eV too narrow, and can close."], "caution": "Some of these results are doubtful; see the notes after them.", "structure": {"cell": {"a": 3.266, "b": 4.675, "c": 16.746}, "sites": [["Na", "4i", 0, 0, 0.2043], ["Na", "4i", 0, 0, 0.3977], ["Ag", "2a", 0, 0, 0], ["F", "2d", 0.5, 0, 0.5], ["F", "4j", 0.5, 0, 0.1116], ["F", "4j", 0.5, 0, 0.3012]], "relaxed_in": "r²SCAN", "starting_structure": "a calculated one, made by putting other elements into a structure from the Materials Project or the Crystallography Open Database and relaxing it with the learned potential PET-OMat"}, "values": {"stable_charges": null, "transition_levels": null}, "ground_state": {"method": "r²SCAN", "program": "our DFT code", "energy_above_hull_meV_per_atom": 15, "magnetic_order": "none"}, "notes_on_the_results": {"notes": ["Charges from +2 to −2 were calculated, in a supercell of 60 atoms whose images lie 9.8 Å apart. There, at one mean-value k-point, away from Γ, VASP relaxed 18 defect structures with PBEsol, and then, with r²SCAN, the best at each charge that the defect held. A relaxation stops, often at its first step in the second functional, once it is predicted to gain under 4 meV more in the first or 8 meV in the second, and that gain is counted. One that runs out of steps may have up to 50 meV left. The size correction (after Kumagai and Oba) uses a static permittivity of 5.4 to 6.7 by axis. Of three sites it is on the one that is lowest at a charge of 0, by 0.03 and 0.73 eV in PBEsol. Its other charges were started only there, and on another site its levels may differ.", "VASP then ran HSE06 on two of the defect's structures and on the perfect cell, with the atoms held. Those are the states that were stable in r²SCAN or might become so, and the hybrid hasn't tested any other charge. The valence-band top is the perfect cell's highest level, moved by r²SCAN's step from its k-point to the true top, and the gap of 3.7 eV is HSE06's by our DFT code.", "Its levels in HSE06 aren't settled, since the study in r²SCAN, with self-interaction taken out, traps a hole on it, and the hybrid binds it less than that study does, and by under 0.6 eV if at all, on a structure from that study.", "Counting from the valence-band top, the study from r²SCAN's energies, in the same gap, has (+1/0) at 1.26 eV. That study's energy at a charge of +1 isn't plain r²SCAN's, whose self-interaction tends to spread a carrier. The trapped hole's energy is taken from its orbital, as calculated in the same structure without that carrier. Not all of that study's levels are settled.", "These further numbers aren't settled. By HSE06's own states, at +1 and 0, (+1/0) lies 0.08 eV inside the valence band, and the charge is 0 throughout the gap. The energy of so spread a hole depends on the cell. At its one k-point, the perfect crystal's highest filled level lies 0.11 eV below the valence-band top, and the hole gains up to 0.17 eV by exchange with itself."], "on_the_method": {"known_error": "This sort of defect wasn't checked systematically, but donors' levels deeper than 0.1 eV were 0.3 eV from measured ones on average, and anion vacancies' 0.5 eV."}}, "run_times": {"this_property": ["Our DFT code, r²SCAN single point (10 atoms, 80 k-points): 6 s on 4 vCPUs (Intel Xeon).", "Our DFT code, HSE06 single point with band energies (10 atoms, 100 k-points, bands at 1 k-point): 17 s on 16 vCPUs (AMD EPYC).", "Our DFT code, r²SCAN single point with band energies (10 atoms, 200 k-points, bands at 4 k-points): 12 s on 4 vCPUs (Intel Xeon).", "Our DFT code, r²SCAN DFPT Γ-point phonons, permittivity and Born charges with their ground state (10 atoms, 80 k-points, further k-points of its own for the field's response): 33 s on 16 vCPUs (Intel Xeon).", "pydefect, finite-size charge corrections, 21 runs: 2 to 4 s each on 4 vCPUs, summing to 51 s.", "Its runs, timed or not, include those on the perfect crystal, and the semilocal search for the defect's structures."]}}